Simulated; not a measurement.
{"formula": "Na5AuP2", "space_group": "P6_3/mmc", "property": "phonon spectrum", "method": {"name": "harmonic phonons by finite displacements in r²SCAN", "program": "Our DFT code for the forces and phonopy 4.13 for the interpolation, with our own scripts for the force constants and sums", "known_error": "In our tests of r²SCAN, 11 of 136 crystals with a measured structure had an imaginary mode, and in 7 crystals whose lowest mode was at 20i to 73i cm⁻¹, VASP's lay within 9 cm⁻¹ of it."}, "notes": ["The force constants are from frozen waves at 4 distinct wavevectors, on a superlattice that is at least 9 Å across.", "The LO–TO splitting is from Born charges and ε∞ found by perturbation theory in our DFT code with r²SCAN.", "The zone's boundary is listed only where a wave doubles the cell.", "A negative frequency is an imaginary one.", "The values leave out spin–orbit coupling."], "caution": "Some of these results are doubtful; see the notes after them.", "values": {"has_imaginary_modes": true, "most_imaginary_frequency_cm-1": -29, "most_imaginary_at": "M", "highest_frequency_cm-1": 353, "optical_frequencies_at_gamma_cm-1": [-20, -20, 24, 30, 30, 40, 50, 50, 56, 56, 71, 71, 73, 110, 116, 119, 122, 148, 148, 150, 150, 165, 165, 168, 168, 173, 175, 178, 178, 178, 178, 181, 184, 209, 209, 209, 209, 220, 220, 221, 221, 307, 344, 346, 353], "frequencies_at_zone_boundary_cm-1": {"M": [-29, -2, 35, 36, 38, 63, 64, 65, 80, 85, 91, 95, 100, 101, 104, 108, 108, 114, 128, 128, 141, 143, 150, 150, 157, 161, 170, 174, 179, 182, 182, 184, 187, 188, 194, 195, 197, 209, 212, 215, 220, 221, 223, 227, 307, 319, 336, 338], "L": [-18, -18, 37, 37, 49, 49, 65, 65, 82, 82, 94, 94, 101, 101, 105, 105, 112, 112, 128, 128, 142, 142, 150, 150, 158, 158, 174, 174, 182, 182, 183, 183, 188, 188, 192, 192, 202, 202, 213, 213, 222, 222, 226, 226, 314, 314, 337, 337], "A": [-12, -12, -12, -12, 37, 37, 37, 37, 41, 41, 57, 57, 66, 66, 66, 66, 113, 113, 121, 121, 149, 149, 149, 149, 167, 167, 167, 167, 177, 177, 178, 178, 178, 178, 184, 184, 209, 209, 209, 209, 221, 221, 221, 221, 345, 345, 352, 352]}, "dispersion_cm-1": {"(ζ, 0, 0)": {"ζ = 0": [-20, -20, 0, 0, 0, 24, 30, 30, 40, 50, 50, 56, 57, 71, 71, 73, 110, 116, 119, 122, 148, 148, 150, 153, 165, 165, 168, 168, 173, 175, 178, 178, 178, 181, 184, 197, 209, 209, 209, 209, 221, 221, 221, 254, 307, 344, 346, 353], "ζ = 1/4*": [-13, 22, 23, 32, 37, 52, 54, 57, 61, 74, 79, 87, 90, 91, 91, 103, 119, 119, 120, 130, 135, 135, 141, 146, 157, 158, 163, 165, 172, 174, 179, 180, 182, 184, 189, 190, 211, 211, 212, 216, 221, 222, 228, 244, 305, 332, 341, 342], "ζ = 1/2": [-29, -2, 35, 36, 38, 63, 64, 65, 80, 85, 91, 95, 100, 101, 104, 108, 108, 114, 128, 128, 141, 143, 150, 150, 157, 161, 170, 174, 179, 182, 182, 184, 187, 188, 194, 195, 197, 209, 212, 215, 220, 221, 223, 227, 307, 319, 336, 338]}, "(ζ, ζ, 0)": {"ζ = 0": [-20, -20, 0, 0, 0, 24, 30, 30, 40, 50, 50, 56, 57, 71, 71, 73, 110, 116, 119, 122, 148, 148, 150, 153, 165, 165, 168, 168, 173, 175, 178, 178, 178, 181, 184, 197, 209, 209, 209, 209, 221, 221, 221, 254, 307, 344, 346, 353], "ζ = 7/24*": [-42, -37, 30, 37, 43, 53, 67, 68, 73, 86, 90, 100, 109, 110, 110, 113, 130, 131, 132, 134, 138, 139, 153, 158, 166, 168, 172, 172, 172, 174, 175, 179, 180, 181, 191, 198, 199, 199, 215, 216, 218, 222, 224, 227, 309, 315, 336, 337], "ζ = 1/3*": [-41, -41, 29, 37, 48, 48, 68, 68, 72, 87, 91, 102, 109, 109, 111, 111, 131, 134, 134, 137, 138, 138, 157, 157, 169, 172, 172, 172, 172, 172, 173, 177, 179, 181, 192, 192, 199, 201, 216, 216, 220, 220, 225, 225, 312, 312, 337, 337], "ζ = 1/2": [-29, -2, 35, 36, 38, 63, 64, 65, 80, 85, 91, 95, 100, 101, 104, 108, 108, 114, 128, 128, 141, 143, 150, 150, 157, 161, 170, 174, 179, 182, 182, 184, 187, 188, 194, 195, 197, 209, 212, 215, 220, 221, 223, 227, 307, 319, 336, 338]}, "(0, 0, ζ)": {"ζ = 0": [-20, -20, 0, 0, 0, 30, 30, 40, 50, 50, 56, 56, 58, 71, 71, 73, 111, 116, 119, 122, 148, 148, 150, 150, 165, 165, 168, 168, 173, 175, 178, 178, 178, 178, 181, 190, 209, 209, 209, 209, 221, 221, 221, 221, 344, 346, 350, 353], "ζ = 1/4*": [-18, -18, -6, -6, 24, 32, 32, 41, 44, 44, 57, 61, 61, 67, 69, 69, 112, 115, 120, 122, 148, 148, 150, 150, 166, 166, 167, 167, 176, 176, 178, 178, 178, 178, 181, 188, 209, 209, 209, 209, 221, 221, 221, 221, 344, 346, 350, 353], "ζ = 1/2": [-12, -12, -12, -12, 37, 37, 37, 37, 41, 41, 57, 57, 66, 66, 66, 66, 113, 113, 121, 121, 149, 149, 149, 149, 167, 167, 167, 167, 177, 177, 178, 178, 178, 178, 184, 184, 209, 209, 209, 209, 221, 221, 221, 221, 345, 345, 352, 352]}}, "density_of_states": {"bin_width_cm-1": 20, "percent_of_modes": [1, 6, 5, 6, 8, 7, 7, 9, 13, 11, 8, 8, 0, 0, 0, 3, 4, 2], "percent_imaginary": 3.0}, "mean_frequency_cm-1": null, "zero_point_energy_meV_per_atom": null, "vibrational_entropy_J_per_K_mol_atoms": null, "isochoric_heat_capacity_J_per_K_mol_atoms": null}, "structure": {"cell": {"a": 4.98, "c": 17.349}, "sites": [["Na", "2c", "1/3", "2/3", 0.25], ["Na", "4e", 0, 0, 0.1374], ["Na", "4f", "1/3", "2/3", 0.051], ["Au", "2d", "1/3", "2/3", 0.75], ["P", "4f", "1/3", "2/3", 0.6139]], "relaxed_in": "r²SCAN", "starting_structure": "a calculated one, made by putting other elements into a structure from the Materials Project or the Crystallography Open Database and relaxing it with the learned potential PET-OMat"}, "ground_state": {"method": "r²SCAN", "program": "our DFT code", "energy_above_hull_meV_per_atom": 0, "magnetic_order": "none"}, "notes_on_the_results": {"notes": ["There are imaginary modes at 4 of the 4 wavevectors that were calculated. The lowest calculated mode is 29i cm⁻¹ at M. It has 75% of its kinetic energy on Na and 17% on Au, and moves the atoms mostly along c. Na moves furthest. So the crystal would distort at 0 K, unless zero-point motion prevents it. Heat can make such a structure stable, which harmonic phonons can't show. The interpolation between the waves goes down to 42i cm⁻¹, which may be its own error.", "The optical frequencies at Γ are without the shift of the longitudinal modes, which takes none above the highest.", "The sums over the modes don't count as values, since they need every mode to be real. With every imaginary mode, which is 3.0% of all, taken as a real one of the same size, the sums over the zone give a mean frequency of 152 cm⁻¹, a zero-point energy of 28.2 meV per atom, and at 298 K an entropy of 38.2 and a heat capacity of 23.6 J/(K·mol of atoms). The lowest gap in the spectrum runs from 254 to 305 cm⁻¹.", "The dispersion's lines are in the reciprocal axes of the conventional cell, and run from Γ up to the wave that doubles the primitive cell. A point with * is interpolated, which is least sure for the lowest branches, and can make a real mode imaginary. At ζ = 0 the longitudinal modes have their shift for that direction. On a superlattice under 10 Å across, a low mode with * can be off by half or more, as one was in our test of HfVGe. A mode with * that lies below the lowest calculated one may be the interpolation's own error. Here the interpolation may well make the lowest modes too soft.", "The remaining notes are on the crystal's structure and ground state.", "At its size, the gap in r²SCAN is typically 20 to 40% too narrow, by our tests, and can be under half the real one."]}, "run_times": {"this_property": ["Our DFT code, r²SCAN single point, 31 runs: from 8 s (16 atoms, 400 k-points) to 3.7 min (32 atoms, 200 k-points) on 16 vCPUs, summing to 40 min.", "Our DFT code, r²SCAN DFPT permittivity and Born charges with their ground state (16 atoms, 98 k-points, 243-point k-mesh for the density and further k-points of its own for the field's response): 90 s on 16 vCPUs (Intel Xeon).", "phonopy, phonon spectrum and thermal properties from given force constants (16 atoms): 3 s on 4 vCPUs (AMD EPYC).", "phonopy, phonon density of states from given force constants (16 atoms): 2 s on 4 vCPUs (AMD EPYC).", "phonopy, phonon dispersion from given force constants (16 atoms): 2 s on 4 vCPUs (AMD EPYC).", "Together these used 11 vCPU-hours."]}}